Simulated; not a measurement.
{"formula": "V3SiC", "space_group": "Pnma", "property": "relaxed structure and formation energy", "method": {"name": "r²SCAN", "program": "dft", "known_error": "On alloys and other crystals with few anions or none in our tests, it missed measured formation enthalpies by 0.05 eV per atom and volumes by 1.5% on average. Its competing phases and elements may have used any of our builds. Put on one zero, their energies agreed within 0.13 meV per atom in nine of ten, but about one magnetic run in fifty ended in another state."}, "notes": ["A learned potential took the relaxation's first steps, and DFT finished it. No distortion of lower symmetry was looked for, except any that an order of spins or orbitals brings, so the crystal may be unstable against one.", "The hull is built from a list of measured and predicted phases of these elements, in the same method. Most of those were relaxed by a learned potential and then loosely by DFT, which in a few left the potential's cell as it was.", "In our tests the cohesive energies of 22 transition metals missed by 0.4 eV per atom on average, and a compound carries its elements' errors in proportion.", "The states at the Fermi level are averaged over about 0.1 eV.", "A label such as V1 counts that element's sites, in the structure's order.", "The formation energy is relative to bcc V, diamond Si and graphite."], "structure": {"cell": {"a": 6.778, "b": 3.014, "c": 11.146}, "sites": [["V", "4c", 0.0246, 0.25, 0.1057], ["V", "4c", 0.161, 0.25, 0.5042], ["V", "4c", 0.2982, 0.25, 0.7906], ["Si", "4c", 0.4171, 0.25, 0.1742], ["C", "4c", 0.1567, 0.25, 0.945]], "relaxed_in": "r²SCAN", "before_relaxation": {"source": "a guess, made by putting other elements into another crystal's structure, and relaxing or resizing it with learned potentials", "space_group": "Pnma", "cell": {"a": 6.784, "b": 3.032, "c": 11.134}, "sites": [["V", "4c", 0.0237, 0.25, 0.1055], ["V", "4c", 0.1578, 0.25, 0.5039], ["V", "4c", 0.3049, 0.25, 0.7906], ["Si", "4c", 0.4108, 0.25, 0.1749], ["C", "4c", 0.159, 0.25, 0.9447]]}}, "values": {"formation_energy_eV_per_atom": -0.657, "energy_above_hull_meV_per_atom": 0, "cohesive_energy_eV_per_atom": 5.92, "band_gap_eV": 0.0, "states_at_fermi_level_per_eV_per_atom": 0.51, "unenhanced_sommerfeld_coefficient_mJ_per_K2_per_mol_of_atoms": 1.21, "density_g_per_cm3": 5.63, "volume_Å3_per_atom": 11.38, "magnetic_order": "none", "dimensions_of_bonding": 3, "is_polar": false, "nearest_neighbours_Å": {"V–C": 1.97, "V–Si": 2.47}, "neighbours": {"V1": "3 C (1 at 2.00 and 2 at 2.02 Å), 2 Si at 2.56 and 2.77 Å and 11 V at 2.75 to 3.01 Å", "V2": "2 C at 2.06 Å (94° apart), 3 Si (2 at 2.48 and 1 at 2.59 Å) and 9 V at 2.65 to 3.01 Å", "V3": "1 C at 1.97 Å, 4 Si (2 at 2.47 and 2 at 2.48 Å) and 8 V at 2.82 to 3.01 Å", "Si": "9 V at 2.47 to 2.77 Å", "C": "6 V at 1.97 to 2.06 Å [CV₆ octahedron, angles 85 to 96°]"}, "shortest_distances_of_other_pairs_Å": {"Si–Si": 3.01}, "lowest_mixture_of_other_formulas": [{"formula": "V10Si6C", "space_group": "P-31m", "share_of_atoms": 0.567, "formation_energy_eV_per_atom": -0.683, "structure_is_by_analogy": true}, {"formula": "V2C", "space_group": "Pnma", "share_of_atoms": 0.25, "formation_energy_eV_per_atom": -0.572, "structure_is_by_analogy": true}, {"formula": "V6C5", "space_group": "P3_112", "share_of_atoms": 0.183, "formation_energy_eV_per_atom": -0.662, "structure_is_from": "the Materials Project"}], "energy_above_that_mixture_meV_per_atom": -6}, "notes_on_the_results": {"notes": ["Through its 3 C, V1 shares edges with 3 V, and corners with 9 V (V–C–V 89 to 177°). Through its 2 C, V2 shares an edge with 1 V, and corners with 8 V (V–C–V 89 to 177°). Through its 1 C, V3 shares corners with 5 V (V–C–V 89 to 177°). That count leaves out Si.", "The V₂C in the mixture lies 9 meV per atom below a measured form, which is in space group Pbcn (COD 1533881).", "Another structure of this formula, one built by analogy with a form of V₃GeC, in space group Cmcm, lies 26 meV per atom above the crystal.", "The relaxed crystal is itself among the listed phases, one built by analogy with a form of Ce₃SiC.", "No lower state came from starting with parallel or opposed spins."]}, "run_times": {"relaxation_and_ground_state": ["The learned potential PET-OMat, first guess at the structure, which DFT may not use (20 atoms): 9 s on 4 vCPUs (AMD EPYC).", "r²SCAN single point, 2 runs (20 atoms): 16 s (144 k-points, light settings) and 23 s (42 k-points, spin-polarised) on 4 vCPUs (AMD EPYC).", "r²SCAN single point, 12 runs (20 atoms): from 11 s to 22 s (both of those: 144 k-points, spin-polarised, light settings) on 16 vCPUs (AMD EPYC), summing to 3.2 min.", "r²SCAN relaxation (20 atoms, 180 k-points, 5 steps): 21 s on 16 vCPUs (AMD EPYC).", "r²SCAN single point with band energies (20 atoms, 198 k-points, bands at 190 k-points): 30 s on 16 vCPUs (AMD EPYC).", "Together these used 69 vCPU-minutes."]}}